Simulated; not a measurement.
{"material": "P-31m Ta₂N(0001) on Pm-3m NdZn(111)", "family": "joints between two conductors", "design": {"substrate": "NdZn", "film": "Ta2N", "fit": 1}, "method": "One abrupt interface between two stoichiometric slabs in vacuum, at 0 K, with the film strained to the substrate. Indices are on the axes of each space group's standard setting. Each crystal was relaxed beforehand in r²SCAN+rVV10 in VASP. The learned potential PET-MAD ranked its faces and endings, and with D3 chose the arrangement, and but for magnetic metals and some other magnets set the film's thinning and inner displacements and each slab's far face, which DFT holds as they are. r²SCAN+rVV10 in our DFT code (PAW, 480 eV, dipole correction) relaxed up to 6 Å on each side of the interface, and the same atoms of each slab alone, for up to three pairs of endings. The values are those of the pair with the highest work of separation less the cost of its two cuts, which is the potential's less what the bare slabs gain in DFT.", "check_against_measurements": {"summary": "The works were compared with published values for 30 pairs. The 6 pairs of solid elements, whose values rest on estimated surface energies, were 0.27 J/m² off (root mean square), but the 24 of a metal on a carbide, nitride or boride, mostly measured as liquid drops and then raised by 28% (the median by which the solid metals' calculated surface energies exceed their liquids' measured surface tensions), were 1.3 J/m² too high on average, and their differences hardly beat predicting none (1.15 against 1.26 J/m²). The work functions of 41 faces, nearly all of elements, were 0.31 eV off, and 0.11 eV too low on average. Works between other compounds, and the distance, are unchecked. About a fifth of the library was added after this comparison: most of its magnets, ordered alloys and semimetals, every crystal of over 24 atoms, and those with Pr, Nd or a noble gas.", "properties": {"work of separation": {"bar": "missed, with an error in a change of 1.18 J/m², against a bar of 0.45 and 1.44 for predicting no change", "least_change_taken_as_resolved": "1.45 J/m²"}, "contact potential": {"bar": "missed, with an error in a change of 0.41 eV, against a bar of 0.30 and 0.82 for predicting no change", "least_change_taken_as_resolved": "0.45 eV"}}}, "warnings": ["The 4f electrons of Nd are held in the core, as for a trivalent atom, by pslibrary's PAW files with an added f projector that was set by agreement with VASP.", "Nothing tests how far the two crystals would react in time, or whether this interface could be grown. Other faces, endings or oxygen contents can give very different values."], "caution": "Some of these results are doubtful; see the notes after them.", "substrate": {"formula": "NdZn", "space_group": "Pm-3m", "lattice_lengths_A": [3.652, 3.652, 3.652], "face": "(111)", "cells_in_the_ending": 1, "outer_planes_before_relaxing": "Zn, Nd at 1.1 Å, Zn at 2.1 Å", "on_the_relaxed_bare_face": "each element's outermost atom lies at a depth of 0.0 Å for Zn and 0.7 Å for Nd", "bare_work_function_eV": 3.71}, "film": {"formula": "Ta2N", "space_group": "P-31m", "lattice_lengths_A": [5.279, 5.279, 4.923], "face": "(0001)", "cells_in_the_ending": 1, "outer_planes_before_relaxing": "Ta₃, N at 1.2 Å, Ta₃ at 2.4 Å", "on_the_relaxed_bare_face": "each element's outermost atom lies at a depth of 0.0 Å for Ta and 1.2 Å for N", "note": "The lattice lengths are the unstrained crystal's, and the bare levels the strained film's.", "bare_work_function_eV": 5.05}, "fit": "1 cell of Ta₂N(0001) on 1 of NdZn(111), with [2-1-10] along [10-1], in 23.1 Å² and 39 atoms; the film is strained by −2.2% and −2.2% in the plane and +2.6% along its normal", "values": {"work_of_separation_J_per_m2": 3.33, "shortest_distance_across_A": 2.71, "contact_potential_eV": 1.35}, "standard_errors": {}, "definitions": {"work_of_separation_J_per_m2": "The energy to part the interface into two relaxed slabs, with the film still strained.", "shortest_distance_across_A": "The shortest distance between an atom of the substrate and one of the film.", "contact_potential_eV": "The film's work function less the substrate's, on the bare faces that join."}, "search": ["the learned potential PET-MAD, with D3's dispersion, relaxed 64 placings of 6 pairs of endings, and has a work of separation of 3.43 J/m² for this one", "NdZn ends, before relaxing and in one cell of its face, in Zn, Nd at 1.1 Å, Zn at 2.1 Å", "Ta₂N ends, before relaxing and in one cell of its face, in Ta₃, N at 1.2 Å, Ta₃ at 2.4 Å", "the potential has no spin, and was given La in place of Nd"], "other_endings": ["in the same DFT with NdZn ending in Nd, Zn at 1.1 Å, Nd at 2.1 Å, which ranks 0.46 J/m² behind: contact potential +2.56 eV and work of separation 2.88 J/m², with a bare work function of 2.49 eV for NdZn and Ta–Zn nearest across (its joined cell's furthest atom, of Nd, moved 0.65 Å; less sure, for a slab that may have changed form)", "in the same DFT with Ta₂N ending in N₂, Ta₃ at 1.2 Å, N at 2.5 Å, which ranks 0.72 J/m² behind: contact potential +1.31 eV and work of separation 2.65 J/m², with a bare work function of 5.02 eV for Ta₂N and N–Zn nearest across (its joined cell's furthest atom, of Nd, moved 0.44 Å)"], "bonding": "shortest distance across 2.71 Å (Ta–Zn, the film's atom first); contacts within 1.17 times their covalent radii and 0.7 Å of both atoms' shortest: Ta–Zn 26.0 per nm² at 2.71–2.95 Å, Ta–Nd 4.3 per nm² at 3.36 Å", "structure": {"cell_A": [[5.165, 0.0, 0.0], [-2.582, 4.473, 0.0], [0.0, 0.0, 40.32]], "symbols": "Nd Zn Nd Zn Nd Zn Nd Zn Nd Zn Nd Zn N N Ta Ta Ta N Ta Ta Ta N N Ta Ta Ta N Ta Ta Ta N N Ta Ta Ta N Ta Ta Ta", "substrate_atoms": 12, "positions_from_the_learned_potential_A": [[2.57, 4.46, 6.51], [-0.01, 2.97, 7.48], [2.57, 1.48, 8.6], [2.58, 4.47, 9.61], [-0.0, 2.98, 10.77], [2.58, 1.49, 11.87], [-0.0, 0.0, 12.92], [0.02, 2.98, 13.96], [2.61, 1.49, 15.01], [-2.42, 4.42, 17.92], [0.14, 2.94, 17.19], [2.73, 1.45, 18.1], [-1.47, 2.92, 33.8], [1.12, 4.41, 33.81], [-2.34, 4.39, 32.81], [2.86, 1.43, 32.81], [0.24, 2.95, 32.81], [1.12, 1.43, 31.53], [1.98, 2.92, 30.32], [-0.61, 1.43, 30.33], [-0.61, 4.41, 30.33], [-1.47, 2.92, 29.05], [1.12, 4.41, 29.05], [-2.33, 4.41, 27.77], [2.84, 1.43, 27.77], [0.26, 2.92, 27.77], [1.12, 1.43, 26.53], [1.98, 2.92, 25.29], [-0.6, 1.43, 25.29], [-0.6, 4.41, 25.29], [-1.47, 2.92, 24.01], [1.12, 4.41, 24.01], [-2.32, 4.43, 22.74], [2.82, 1.43, 22.74], [0.27, 2.9, 22.75], [1.12, 1.43, 21.49], [2.0, 2.96, 20.24], [-0.63, 1.42, 20.23], [-0.61, 4.38, 20.24]], "relaxed_positions_A": [[2.57, 4.46, 6.51], [-0.01, 2.97, 7.48], [2.57, 1.48, 8.6], [2.58, 4.47, 9.61], [-0.0, 2.98, 10.77], [2.58, 1.49, 11.87], [0.0, 0.0, 12.92], [0.02, 2.98, 13.88], [2.6, 1.48, 14.96], [-2.44, 4.5, 17.82], [0.13, 3.0, 17.15], [2.72, 1.51, 18.0], [-1.47, 2.9, 33.65], [1.11, 4.39, 33.65], [-2.34, 4.37, 32.66], [2.86, 1.41, 32.66], [0.24, 2.93, 32.66], [1.11, 1.41, 31.38], [1.97, 2.9, 30.17], [-0.61, 1.41, 30.18], [-0.61, 4.39, 30.18], [-1.47, 2.9, 28.9], [1.11, 4.39, 28.9], [-2.33, 4.39, 27.62], [2.83, 1.41, 27.62], [0.25, 2.9, 27.62], [1.11, 1.41, 26.38], [1.97, 2.91, 25.15], [-0.61, 1.41, 25.15], [-0.61, 4.39, 25.15], [-1.47, 2.9, 23.88], [1.11, 4.4, 23.88], [-2.33, 4.4, 22.61], [2.83, 1.41, 22.6], [0.26, 2.9, 22.61], [1.1, 1.43, 21.34], [1.99, 2.99, 20.16], [-0.7, 1.42, 20.15], [-0.62, 4.35, 20.14]], "largest_force_eV_per_A": 0.048}, "notes_on_the_results": {"warnings": ["The joined cell has rearranged, moving an atom of Zn in NdZn by 1.7 Å, and another search could end elsewhere."]}, "run_times": ["structure search with the learned potential PET-MAD and D3 (39 atoms): 132 s on 16 vCPUs (AMD EPYC).", "r²SCAN+rVV10 relaxation of a slab in our DFT code, 7 runs (12 to 39 atoms): 27 to 117 s each on 16 vCPUs (AMD EPYC, Intel Xeon).", "r²SCAN+rVV10 single point of a slab in our DFT code, 7 runs (12 to 39 atoms): 17 to 134 s each on 16 vCPUs (AMD EPYC, Intel Xeon)."]}